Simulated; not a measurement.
{"formula": "Ca2La3Si3O13", "space_group": "P6_3/m", "property": "effective masses", "method": {"name": "r²SCAN without spin–orbit coupling or phonons, as the bare bands' conductivity masses, averaged over each edge's carriers at 300 K", "program": "The DFT code and BoltzTraP2 26.3.1"}, "notes": ["A carrier's mass is the harmonic mean over directions.", "The distance to the next band is the least at one k-point, among the states within 0.1 eV of the edge.", "A density-of-states mass is that of one band with both spins which would hold as many carriers.", "The moments are held in their order, which a real crystal may have lost at 300 K. Another order, even of nearly the same energy, can halve or double a heavy mass.", "Coordinates of k are in the reciprocal axes of the conventional cell.", "The remaining notes are on the crystal's structure and ground state.", "Where the moments lie on non-metals, the gap in r²SCAN can be far narrower than a hybrid functional's.", "r²SCAN can choose the wrong magnetic order, or give one to a crystal that really has none."], "caution": "Some of these results are doubtful; see the notes after them.", "values": {"electron_mass_mₑ": 7.2, "electron_masses_by_direction_mₑ": {"in the ab plane": 34, "along c": 2.8}, "electron_density_of_states_mass_mₑ": 4.9, "effective_density_of_conduction_states_at_300_K_per_cm3": 2.8e+20, "conduction_bottom_at": "K", "distance_to_the_next_conduction_band_of_its_spin_eV": 0.45, "distance_to_the_conduction_bottom_of_the_other_spin_eV": "over 5", "hole_mass_mₑ": 5.9, "hole_masses_by_direction_mₑ": {"in the ab plane": 18, "along c": 2.5}, "hole_density_of_states_mass_mₑ": 7.8, "effective_density_of_valence_states_at_300_K_per_cm3": 5.5e+20, "valence_top_at": "near k = (0.25, 0, 0)", "distance_to_the_next_valence_band_of_its_spin_eV": 0.0, "distance_to_the_valence_top_of_the_other_spin_eV": 0.03}, "structure": {"cell": {"a": 9.677, "c": 7.103}, "sites": [["Ca", "4f", "1/3", "2/3", 0.0023], ["La", "6h", 0.0144, 0.2669, 0.25], ["Si", "6h", 0.4008, 0.3701, 0.25], ["O", "2a", 0, 0, 0.25], ["O", "6h", 0.1598, 0.6674, 0.25], ["O", "6h", 0.5374, 0.1321, 0.25], ["O", "12i", 0.0876, 0.336, 0.5699]], "relaxed_in": "r²SCAN", "starting_structure": "a calculated one from the Alexandria database"}, "ground_state": {"method": "r²SCAN", "program": "dft", "energy_above_hull_meV_per_atom": 57, "magnetic_order": "ferromagnetic", "kind_of_order_is_decided_in_this_method": false}, "notes_on_the_results": {"notes": ["Electrons, whose edge lies at K: 33.9 mₑ in the ab plane and 2.78 along c, with a harmonic mean of 7.16. Their density-of-states mass, that of one band with both spins which would hold as many carriers as all their valleys do, is 4.94 mₑ. At the edge's own wavevector, the next band of its spin lies 0.79 eV higher. Among the states within 0.1 eV of the edge, that vertical distance falls to about 0.45 eV. The other spin's edge lies about 5.26 eV higher.", "HSE06 puts the conduction bottom near k = (0.25, 0, 0), so the electrons' masses may differ from these.", "The gap of these bands, 0.31 eV, is well under HSE06's, 1.44, so their edges may be other states than the real ones, or have other shapes.", "The remaining notes are on the crystal's structure and ground state.", "The magnetic order is undecided, since the lowest states are too close to rank with confidence."], "on_the_method": {"known_error": "We have no test on magnets or on bands as narrow as its electrons' and holes', whose masses depend strongly on the functional, and whose real carriers often hop as small polarons."}}, "run_times": {"this_property": ["r²SCAN single point with band energies, 8 runs (42 atoms, 96 k-points, spin-polarised): from 22 s (bands at 1 k-point) to 3.3 min (bands at 160 k-points) on 16 vCPUs (AMD EPYC), summing to 16 min.", "BoltzTraP2, band interpolation and Boltzmann transport (42 atoms, 29 bands, 381 irreducible k-points): 6 s on 4 vCPUs (AMD EPYC).", "Together these used 4.3 vCPU-hours."]}}